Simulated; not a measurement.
{"formula": "Na2Au", "space_group": "I4/mcm", "property": "Seebeck coefficient against doping and temperature", "of": {"carriers": "holes"}, "method": {"name": "Boltzmann equation at a constant relaxation time, on HSE06's bands with spin–orbit coupling, as our own script fitted them to its levels and r²SCAN's", "program": "The DFT code and BoltzTraP2 26.3.1", "known_error": "In our tests on five undoped semimetals at 300 K, it had the wrong sign in two, and missed the measured coefficients by 8 to 79 μV/K, while it gave another, Fe₂VAl, a false gap of about 1 eV. In later tests with the DFT code on ScAs and WSi₂, whose bands overlap by over 1 eV, it had the right signs, and missed their small coefficients by up to 7 μV/K. Our only test on a doped crystal whose bands overlap by over 0.1 eV in r²SCAN was Cu₃SbSe₄, which is really a semiconductor, and there it missed measured coefficients by up to 370 μV/K."}, "notes": ["Each mass is that of one parabolic band with as many holes and the same conductivity or Seebeck coefficient. Those are of the holes alone, and count the undoped crystal's own among them. The Seebeck mass is null where no such band was found.", "The values without an axis are for grains of all orientations side by side.", "While one sign of carrier conducts, the coefficient depends on how the relaxation time changes with energy, and not on its length. The second set of values has scattering in proportion to the density of states, which in doped crystals missed measurements by more, nearly always falling short, and sometimes had the wrong sign. Among undoped semimetals it had the measured sign in CoSi, NbP, NbAs, TaAs and ScAs, but on r²SCAN's bands not in Fe₂VAl.", "Doping only moves the Fermi level in the static crystal's bands, which is crude at 10²¹ per cm³. Phonon drag and polarons are left out, and whether the crystal can be so doped or so heated isn't calculated."], "caution": "Some of these results are doubtful; see the notes after them.", "values": {"seebeck_coefficient_microvolt_per_K": null}, "structure": {"cell": {"a": 7.291, "c": 5.619}, "sites": [["Na", "8h", 0.1742, 0.6742, 0], ["Au", "4a", 0, 0, 0.25]], "relaxed_in": "r²SCAN", "starting_structure": "a calculated one from the Materials Project"}, "ground_state": {"method": "r²SCAN", "program": "dft", "energy_above_hull_meV_per_atom": 0, "magnetic_order": "none"}, "notes_on_the_results": {"notes": ["The fit to HSE06's levels misses by more than our check allows. The interpolation misses further points by about 23 meV and puts a band edge 48 meV beyond every calculated level, which is more than our check allows. So the figures are only a guide, and aren't counted as this crystal's values.", "The bands are r²SCAN's, corrected by a fit to HSE06's own levels at 73 k-points. Near the edges the fit misses a point that is left out of it by about 30 meV, on average.", "The bands have an overlap of 2.32 eV, against an overlap of 1.98 eV in r²SCAN with spin–orbit coupling. A narrow gap or an overlap can change much with the method, and these results with it.", "Within 0.3 eV of their top, the valence bands have maxima at a point near k = (0, 0, 0.29) (2 valleys), at a point near k = (0.11, 0.11, 0) (4 valleys, 0.20 eV lower) and at Γ (one valley, 0.20 eV lower). Here k is in the reciprocal axes of the conventional cell. Valleys with a barrier of under 15 meV between them count as one.", "BoltzTraP2 interpolated the bands from 717 k-points that symmetry leaves distinct, and misses further points in and around the overlap by about 23 meV.", "If the real crystal has a gap, even HSE06 may leave it too narrow or closed, since the structure was relaxed without one, which can move the bonds that set it.", "The undoped crystal's own electrons and holes change the coefficient by 10 μV/K or more up to 10²¹ per cm³ at 300 K, up to 10²¹ at 600 K and up to 10²¹ at 900 K, and the second set's often at heavier doping and lower temperature too. Those values, of which some even have their sign reversed, hang on the overlap, and on giving electrons and holes the same relaxation time.", "The undoped values hang on the overlap, and the coefficient above all on the assumption that electrons and holes have the same relaxation time. At 600 and 900 K the two sets disagree even in its sign, so the bands alone don't settle it.", "No doping that was calculated gives the coefficient the carriers' own sign, so they have no power factor."]}, "run_times": {"this_property": ["r²SCAN+SOC single point with band energies, 10 runs (6 atoms, 320 k-points): from 8 s (bands at 9 k-points) to 17 s (bands at 123 k-points) on 16 vCPUs (AMD EPYC), summing to 2.3 min.", "Gaussian-process model of a hybrid's correction to the bands, 5 runs: 1 to 2 s each on 4 vCPUs (AMD EPYC), summing to 7 s.", "HSE06+SOC single point with band energies, 4 runs (6 atoms, 45 k-points, light settings): from 40 s (bands at 15 k-points) to 58 s (bands at 19 k-points) on 16 vCPUs (AMD EPYC), summing to 3.4 min.", "BoltzTraP2, band interpolation and Boltzmann transport (6 atoms, 7 bands, 717 irreducible k-points): 21 s on 4 vCPUs (AMD EPYC).", "BoltzTraP2, band interpolation and search for valleys (6 atoms, 7 bands, 717 irreducible k-points): 17 s on 4 vCPUs (AMD EPYC).", "Together these used 94 vCPU-minutes."]}}